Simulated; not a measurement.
{"formula": "MgNiGe", "space_group": "Pnma", "property": "surface energy and work function", "of": {"face": "(1 0 0)", "terminations": ["Ni, with Ge at 0.36 Å beneath it as cut", "2 Mg, with Ni at 0.99 Å beneath it as cut"]}, "method": {"name": "r²SCAN on a slab", "program": "dft", "known_error": "In our r²SCAN tests, work functions were 0.2 eV too low on average and up to 0.7 (37 faces of 16 crystals), and five elements' mean surface energies within 21% of measurement; compounds' are untested."}, "notes": ["The slab has no spin, so any moment that Ni would take up at the face is left out.", "The surface stress is rough: in our test on one face of a metal, it went from 0.8 to 1.9 N/m with the mesh and the thickness.", "The cut breaks 21.6 Mg–Ni (2.72 to 3.17 Å), 18.0 Mg–Ge (2.78 to 2.83 Å), 7.2 Mg–Mg (3.33 Å) and 7.2 Ni–Ge (2.38 Å) bonds per nm², for the two new faces together.", "The slab's two sides differ, so its energy and stress are their means, and any pair of numbers is in the order of the terminations.", "The slab is bare and stoichiometric. A learned potential (PET-OMat) chose its cut and starting positions, from which r²SCAN relaxed it, with its middle held. A reconstruction may have been missed, and no other thickness was tried."], "values": {"mean_surface_energy_J_per_m2": 1.35, "work_function_eV": [4.94, 3.43], "mean_tensile_surface_stress_averaged_over_directions_N_per_m": 1.5, "outer_atoms_move_out_from_slab_middle_A": [{"Ni": -0.31}, {"Mg": -0.2}]}, "structure": {"cell": {"a": 6.45, "b": 4.044, "c": 6.878}, "sites": [["Mg", "4c", 0.0036, 0.25, 0.1886], ["Ni", "4c", 0.3464, 0.25, 0.9444], ["Ge", "4c", 0.2094, 0.25, 0.6175]], "relaxed_in": "r²SCAN", "starting_structure": "a measured one from the Crystallography Open Database", "slab": {"atoms": 24, "thickness_A": 12.9, "surface_cell": {"a": 4.04, "b": 6.88, "gamma": 90.0}}}, "ground_state": {"method": "r²SCAN", "program": "dft", "energy_above_hull_meV_per_atom": 0, "magnetic_order": "none"}, "notes_on_the_results": {"notes": ["Another cut of this face gives 1.19 J/m²."]}, "run_times": {"this_property": ["The learned potential PET-OMat, first guess at the structure, which DFT may not use (12 atoms): 8 s on 4 vCPUs (AMD EPYC).", "The learned potential PET-OMat, screening and relaxations of candidate slabs, 3 runs (at most 112 atoms): from 49 s (1 face) to 4.7 min (14 faces) on 16 vCPUs (AMD EPYC), summing to 6.4 min.", "r²SCAN relaxation in a fixed cell, 4 runs (cell with vacuum): from 22 s (24 atoms, 54 k-points, 4 steps) to 44 s (36 atoms, 36 k-points, 4 steps) on 16 vCPUs (AMD EPYC), summing to 2.3 min.", "r²SCAN single point, 7 runs: from 13 s (12 atoms, 1,232 k-points) to 68 s (36 atoms, 84 k-points, cell with vacuum) on 16 vCPUs, summing to 4.1 min.", "Together these used 3.4 vCPU-hours.", "These runs were for 4 cuts of its faces together."]}}